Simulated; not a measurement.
{"formula": "Ca2Zn(PO4)2·2H2O", "space_group": "P-1", "property": "spin–orbit splittings at the band edges", "method": {"name": "r²SCAN with spin–orbit coupling", "program": "dft", "known_error": "In our tests on 11 semiconductors with no atom heavier than tellurium, r²SCAN's split-off energies were typically 5% under the measured ones (in Carrier and Wei, arXiv:cond-mat/0403409), while its gaps are usually too narrow, and its spin splittings have had only one test against measurement (Sakano et al., arXiv:1205.3005)."}, "notes": ["The bands, and so the gap, were made self-consistent with spin–orbit coupling, with no atom moved.", "The crystal has an inversion, which with time reversal keeps every level twofold, so no band's spins are split.", "Coordinates of k are in the reciprocal axes of the conventional cell.", "The remaining notes are on the crystal's structure and ground state.", "The gap in r²SCAN is typically 20 to 30% too narrow, by our tests."], "structure": {"cell": {"a": 5.474, "b": 5.721, "c": 6.75, "alpha": 107.24, "beta": 97.39, "gamma": 108.86}, "sites": [["Ca", "2i", 0.3486, 0.699, 0.2369], ["Zn", "1a", 0, 0, 0], ["H", "2i", 0.0821, 0.1691, 0.6859], ["H", "2i", 0.1458, 0.1255, 0.3969], ["P", "2i", 0.333, 0.6625, 0.7546], ["O", "2i", 0.0707, 0.9501, 0.278], ["O", "2i", 0.1015, 0.657, 0.8674], ["O", "2i", 0.2802, 0.3741, 0.6133], ["O", "2i", 0.3645, 0.8403, 0.6233], ["O", "2i", 0.4107, 0.2565, 0.0678]], "relaxed_in": "r²SCAN", "starting_structure": "a calculated one from the Materials Project"}, "values": {"r²SCAN_gap_without_the_coupling_eV": 5.64, "r²SCAN_gap_with_the_coupling_eV": 5.64, "valence_top_at": "zone-boundary point k = (0, 0.5, −0.5)", "conduction_bottom_at": "Γ", "valence_spin_splitting_meV": 0, "valence_spin_splitting_coefficient_α_eV_Å": 0, "conduction_spin_splitting_meV": 0, "conduction_spin_splitting_coefficient_α_eV_Å": 0}, "ground_state": {"method": "r²SCAN", "program": "dft", "energy_above_hull_meV_per_atom": 0, "magnetic_order": "none"}, "notes_on_the_results": {"notes": ["Without the coupling, neither edge is a threefold level that lies clear of the other bands, so no split-off energy is given."]}, "run_times": {"this_property": ["r²SCAN+SOC single point with band energies (19 atoms, 60 k-points, with a search for the band edges over many further k-points): 24 s on 16 vCPUs (Intel Xeon)."]}}